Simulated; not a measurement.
{"formula": "C12H16MgO8", "space_group": "P2_1/c", "property": "lattice thermal conductivity", "of": {"temperature_K": 300}, "method": {"name": "the phonons' Boltzmann equation with three-phonon, four-phonon and isotope scattering, and wave-like tunnelling between branches, on forces from r²SCAN+rVV10", "program": "The DFT code, phono3py 4.13 and FourPhonon 1.3, with our own scripts for the force constants", "known_error": "In our tests near 300 K, some in PBEsol, crystals that were too anharmonic for this method or had imaginary modes came out at 0.3 to 4 times the measured value."}, "notes": ["An element's sites are numbered in the order in which the structure lists them.", "Wavevectors q are in the reciprocal axes of the conventional cell.", "The remaining notes are on the crystal's structure and ground state.", "The gap in r²SCAN+rVV10 is typically 20 to 30% too narrow, by our tests."], "caution": "Some of these results are doubtful; see the notes after them.", "values": {"conductivity_W_per_m_K": null}, "structure": {"cell": {"a": 11.954, "b": 7.652, "c": 7.041, "beta": 92.95}, "sites": [["Mg", "2a", 0, 0, 0], ["H", "4e", 0.0917, 0.1775, 0.2608], ["H", "4e", 0.1996, 0.6045, 0.9134], ["H", "4e", 0.2065, 0.1935, 0.5426], ["H", "4e", 0.2345, 0.6973, 0.5334], ["H", "4e", 0.2601, 0.0942, -0.0019], ["H", "4e", 0.2915, 0.1991, 0.221], ["H", "4e", 0.366, 0.6904, 0.818], ["H", "4e", 0.4549, 0.1115, 0.8169], ["C", "4e", 0.1058, 0.648, 0.1567], ["C", "4e", 0.2142, 0.6647, 0.0544], ["C", "4e", 0.228, 0.1802, 0.1059], ["C", "4e", 0.3979, 0.542, 0.0757], ["C", "4e", 0.4233, 0.6052, 0.8973], ["C", "4e", 0.475, 0.0626, 0.678], ["O", "4e", 0.0257, 0.753, 0.603], ["O", "4e", 0.1017, 0.5348, 0.284], ["O", "4e", 0.1306, 0.0981, 0.1758], ["O", "4e", 0.3004, 0.5767, 0.1618]], "relaxed_in": "r²SCAN+rVV10", "starting_structure": "a measured one from the Crystallography Open Database"}, "ground_state": {"method": "r²SCAN+rVV10", "program": "dft", "energy_above_hull_meV_per_atom": 192, "magnetic_order": "none"}, "notes_on_the_results": {"notes": ["The conductivity isn't settled, since the calculation gives its phonons a mean width of 60.1% of their frequencies, counting none as over 100%, which is too wide for the method, whose limit is 8%. That width may be the method's error, since the crystal has stiff bonds, with phonons up to 3375 cm⁻¹, and where such bonds swing, as in a molecular ion, this method can overstate four-phonon scattering. Without four-phonon scattering, whose calculated rates are unsure once they are so high, the mean width would be 5.2%. The fitted force constants give no imaginary phonon.", "The solution itself came to 2.79 W/(m K), as a mean over directions. That and the figures below may be far off, and count as no values. In our tests, crystals that were too anharmonic mostly came out at 0.4 to 0.9 times their measured conductivities, but CuI at 4 times. The force constants were fitted to the forces in 70 randomly displaced supercells, with Born charges found by perturbation theory with r²SCAN.", "By direction, the solution came to 2.32 W/(m K) along a, 2.80 along b and 3.24 along c.", "The heat capacity is 1.86 MJ/(m³ K). In displacements as large as classical thermal motion's, the cubic forces are 13% of the harmonic ones. The strongest bonds set that figure, which says little of a loosely held atom. Over all the modes, most of which carry little heat, the phonons' widths are on average 60.1% of their frequencies, and would be 5.2% without four-phonon scattering. Four-phonon collisions make 41% of the scattering of those that carry the heat.", "Half of the heat is carried by phonons below 372 cm⁻¹, and nine tenths below 455, in a spectrum that reaches 3375 and whose widest gap runs from 1667 to 2982. Half is carried by free paths of over 1.1 nm, in modes that hold 1.1% of the heat capacity. Half is carried by phonons that are faster than 2.8 km/s, and half by those that live longer than 0.40 ps. These medians follow whichever modes still carry the heat, so more scattering can raise them.", "By frequency, in steps of 100 cm⁻¹ from zero, the shares of the heat are 21, 1, 3, 52, 14 and 7%, with 2% above 600. By branch, counted from the lowest at each wavevector, the first 6 carry 2, 16, 1, 0, 1 and 0%, and the other 216 together 80%.", "These are the 8 modes with the largest shares of the heat on this mesh of 45 wavevectors, each with its number of equivalent wavevectors, its frequency, speed and lifetime, and their joint share: branch 2 at q = (0, 0, 1/5), ×2, 30 cm⁻¹, 2.9 km/s, 2.6 ps, 8.4%; branch 2 at q = (1/3, 0, 0), ×2, 27 cm⁻¹, 2.6 km/s, 1.9 ps, 5.2%; branch 62 at q = (0, 1/3, 2/5), ×4, 371 cm⁻¹, 4.1 km/s, 0.46 ps, 3.6%; branch 61 at q = (1/3, 1/3, 0), ×4, 373 cm⁻¹, 4.8 km/s, 0.32 ps, 3.5%; branch 65 at q = (1/3, 1/3, 1/5), ×4, 400 cm⁻¹, 3.9 km/s, 0.49 ps, 3.3%; branch 65 at q = (0, 1/3, 1/5), ×4, 395 cm⁻¹, 4.4 km/s, 0.38 ps, 3.3%; branch 61 at q = (1/3, 0, 0), ×2, 372 cm⁻¹, 5.5 km/s, 0.43 ps, 3.0%; branch 62 at q = (0, 0, 2/5), ×2, 370 cm⁻¹, 5.2 km/s, 0.44 ps, 2.8%. The modes nearest Γ also stand for the longer waves that the mesh misses, so their shares, and those of the lowest frequencies, depend on the mesh. The four-phonon rates are sampled at random, so the lifetime and share of a mode that is scattered mostly that way can be far off.", "It would be 21% higher without four-phonon scattering, the same with one isotope of each element, and the same by relaxation times, which treat every collision as resisting the flow. Tunnelling between modes gives 96% of it, or 2.7 W/(m K), which is left out of the shares of the heat above. In grains of 100 nm, whose walls scatter every phonon, it is 2.79 W/(m K), or 100% as much. That includes 2.7 W/(m K) of tunnelling, which was calculated again with the walls' scattering added to the modes' widths. Of the heat in those grains, tunnelling aside, half is carried below 372 cm⁻¹ and nine tenths below 455, and the lowest three branches carry 18%. With tunnelling, the conductivity within such a grain is 2.32 W/(m K) along a, 2.80 along b and 3.24 along c. Tunnelling isn't calculated again for the mean values without four-phonon scattering and with one isotope of each element, but is held at 2.7 W/(m K).", "By the fitted force constants, the lowest optical mode at Γ is 61 cm⁻¹, with 70% of its kinetic energy on C (31% on C6 and 28% on C5) and 22% on H; and the lowest mode of the waves that double the cell, at q = (1/2, 0, 0), is 20 cm⁻¹, moving the atoms mostly along c, with 50% of its kinetic energy on O (15% on O1 and 15% on O2), 33% on C (12% on C3 and 10% on C1) and 11% on Mg. Under 40 cm⁻¹ the fit can be off by tens of cm⁻¹, and can hide a weak instability. A mode can be low because its atoms are heavy, so these shares needn't show which atom is held most loosely.", "At 300 K its phonons are strongly damped. Heat then also shifts their frequencies, which is left out, and can change the value by a third or more. The widths and the four-phonon share may be too high, and the conductivity too low, since the crystal has stiff bonds, with phonons up to 3375 cm⁻¹, and where such bonds swing, as in a molecular ion, this method can overstate four-phonon scattering. Hydrogen's zero-point motion is large, and its effect on the force constants is left out. In our test, r²SCAN gave LiH 1.5 times its measured conductivity, and NaH 3 times a pressed pellet's.", "In its harmonic spectrum, by frozen waves, a mode at Γ or on the zone's boundary is too soft, beside the calculation's noise, to be sure of its frequency or that it's real.", "The remaining notes are on the crystal's structure and ground state.", "Its volume ends 6% smaller than in the measured structure from which it began."]}, "run_times": {"this_property": ["Drawing of randomly displaced supercells: 21 s on 4 vCPUs (Intel Xeon).", "r²SCAN+rVV10 single point, 74 runs: from 10 s (222 atoms, 2 k-points) to 89 s (370 atoms, 6 k-points) on 16 vCPUs, summing to 39 min.", "r²SCAN DFPT permittivity and Born charges with their ground state (74 atoms, 18 k-points, further k-points of its own for the field's response): 43 s on 16 vCPUs (Intel Xeon).", "phono3py and FourPhonon, phonon Boltzmann transport with three-phonon scattering and randomly sampled four-phonon processes, after a fit of force constants to given forces (74 atoms, 45 three-phonon q-points): 45 min on 32 vCPUs (AMD EPYC).", "Together these used 35 vCPU-hours."]}}